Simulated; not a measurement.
{"formula": "Be2(BO3)(OH)", "space_group": "Pbca", "property": "the electronic and static permittivities, Born charges and optical vibrations at Γ", "method": {"name": "the dielectric response, starting from the crystal as relaxed in PBE", "program": "our DFT code", "run_in": "PBE", "as_run": ["Our DFT code calculated the response to a field and the vibrations at Γ by perturbation theory in PBE, for the relaxed crystal."], "by_quantity": ["birefringence: PBE, of the electrons alone, at long wavelengths; in size", "refractive index: PBE, of the electrons alone, at long wavelengths"], "in_general": "Perturbation theory gives the electronic permittivity and, except in most magnets, the Born charges. Where it can't take the ground state's functional, another stands in. Harmonic vibrations give the ions' part. Against measurements, r²SCAN's electronic permittivity was typically 5% off (HSE06's 2%), at worst 31% high or 66% low, and the top frequency 3%. Across 120 crystals, r²SCAN's static permittivity was typically 4% off below 20, and 21% above. Our DFT code gives the electrons' response and force constants. A repeat uses VASP. Our own scripts take slopes where runs give only forces or Berry phases, impose symmetry and sum rules, find the modes, and apply Gonze and Lee's formulas."}, "notes": ["Our DFT code calculated the response to a field and the vibrations at Γ by perturbation theory in PBE, for the relaxed crystal."], "values": {"electronic_permittivity": 2.61, "static_permittivity": 4.8, "refractive_index": 1.617, "birefringence": 0.082, "lowest_optical_vibration_at_Γ_in_cm⁻¹": 92, "highest_vibration_at_Γ_without_the_longitudinal_shift_in_cm⁻¹": 3490, "highest_vibration_at_Γ_with_the_longitudinal_shift_in_cm⁻¹": 3491}, "structure": {"cell": {"a": 4.459, "b": 9.946, "c": 12.282}, "sites": [["Be", "8c", 0.2229, 0.2394, 0.0683], ["Be", "8c", 0.2385, 0.0055, 0.1888], ["H", "8c", 0.0413, 0.1796, 0.7221], ["B", "8c", 0.226, 0.1095, 0.3917], ["O", "8c", 0.0831, 0.6049, 0.1045], ["O", "8c", 0.118, 0.6895, 0.464], ["O", "8c", 0.1201, 0.5398, 0.3122], ["O", "8c", 0.2074, 0.1562, 0.673]], "relaxed_in": "PBE", "starting_structure": "a calculated one from the Materials Project"}, "notes_on_the_results": {"notes": ["Electronic permittivity ε∞, with the ions held: 2.75 along a, 2.49 along b and 2.60 along c, with a mean of 2.61. Well below the gap and above the vibrations, the mean gives a refractive index of 1.617, and the birefringence is 0.082.", "Born charges in e, as means over directions, with their range over an element's sites: Be +1.84 to +1.86, H +0.51, B +2.03, O −1.62 to −1.42.", "Static permittivity, with the ions free and the cell held: 5.15 along a, 4.50 along b and 4.83 along c, with a mean of 4.82. Of the 2.21 that the ions add to the mean, 0.48 comes from the vibration at 733 cm⁻¹ (kinetic energy 76% Be and 19% O), 0.35 from that at 705 cm⁻¹ (55% Be and 36% O) and 0.21 from that at 716 cm⁻¹ (53% Be, 35% O and 11% B). The polar vibrations' mean frequency, weighted by what each adds and taken over inverse squares, is 690 cm⁻¹. That leaves out those under 269 cm⁻¹, which together add only 0.08.", "Optical vibrations at Γ, without the longitudinal shift, run from 92 to 3490 cm⁻¹, and number 189. The lowest one's kinetic energy is 72% O, 15% Be and 12% B, and the highest one's 94% H. With the field that a long polar wave brings, the highest frequency in any direction is 3491 cm⁻¹."]}, "run_times": {"this_calculation": ["Our DFT code, PBE DFPT Γ-point phonons, permittivity and Born charges with their ground state (64 atoms, 20 k-points): 7.8 min on 16 vCPUs (AMD EPYC)."]}}